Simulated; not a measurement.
{"property": "capture of carriers at a defect's level", "host": "wurtzite ZnO", "formula": "ZnO", "space_group": "P6_3mc", "defect": "Ag on a site of Zn next to Mg on a site of Zn", "symbol": "Ag_Zn–Mg_Zn", "level": "(0/-1)", "series": ["Capture at the levels of Ag_Zn–Mg_Zn in wurtzite ZnO", "Capture at the (0/-1) level of Ag_Zn in wurtzite ZnO, alone and with a neighbouring defect", "Capture at the (0/-1) level of Mg_Zn in wurtzite ZnO, alone and with a neighbouring defect"], "method": "Every value is calculated by DFT, and not measured, in our plane-wave PAW DFT code. Each is under its method's name: the screened hybrid HSE06; DD-r²SCAN, which is r²SCAN with a share of 1/ε∞ = 0.229 of unscreened exact exchange; the middle-range hybrid HISS; or plain r²SCAN, whose gap is too narrow. The cell has 140 sites, on r²SCAN's lattice, with one mean-value k-point and smooth cutoffs centred on 510 eV (HSE06 and HISS) and 540 eV (DD-r²SCAN and r²SCAN). Each charge's start came from a search of many sites, shapes and spins in r²SCAN and HSE06, on an earlier build. HSE06 relaxed those starts. To find two states that a downhill path joins, one charge's structure is then given the other charge and relaxed. Each method relaxed both states at those spins, and followed each along the line through the minima, with closed shells kept unpolarised. Lower electronic states were searched for at both minima's structures, and not at the other points. The points take a looser SCF tolerance than the default, which moved a test's energy by under 0.2 meV. Where the carrier leaves its orbital on the defect, the difference of the two curves is extended as a straight line. Levels have Kumagai and Oba's correction (Phys. Rev. B 89, 195205), and count from that method's own band edges. The ions beyond the cell are added, as a second vibration that a point charge displaces, to the relaxation energies, Huang–Rhys factors, light, barriers and cross-sections. Cross-sections follow Alkauskas, Yan and Van de Walle (Phys. Rev. B 90, 075202), on each method's anharmonic curves. All take HSE06's electron–phonon coupling with the bands within 26 meV of the edge, uncorrected for the cell's charge, and a point charge's Sommerfeld factor at HSE06's harmonic mean mass. That analysis is by our own code. There is no spin–orbit coupling, dispersion term, vibrational entropy or narrowing of the gap by vibrations.", "lab_check": {"result": "This kind missed most of the marks that were set before it was compared with measurements. Only its levels passed. The figures are HSE06's, mostly for Si, Ge and GaN, and no gate oxide or silicon nitride was checked.", "levels": "Passed in HSE06 and DD-r²SCAN, and missed in the other two. 55 of 57 were found, and missed by 0.13 eV on average (10% of the gap), and by up to 0.67. DD-r²SCAN's missed by 0.13, HISS's by 0.18 and r²SCAN's by 0.28. Differences within a host missed by 0.14 eV, which is 90% of their mean size, though those over 0.2 eV had the right sign in 93% of pairs. The only three in oxides (Ga₂O₃ and ZnO) were all about 0.4 eV too shallow (34 to 71% of their depth). HSE06's gaps of GaN and AlN are 8% too narrow, and the other hybrids' 5 to 16% too wide. Oxides' gaps may be further off.", "relaxation_energies": "Missed. 20 were too large by 0.17 eV on average (53% of the measured mean), as an offset and not a factor, and the other hybrids' were larger still. In GaN about 0.07 eV of that comes from how the measured ones are defined. Changes within a host were good to 28%, and those over 0.1 eV had the right sign in 96% of pairs. Ten phonon energies were 37% too low, largely as they leave out the ions beyond the cell.", "light": "Missed. All 16 energies were too low, by 0.45 eV on average (17%; DD-r²SCAN's missed by 12% and HISS's by 11%) and by up to 1.3 in ZnO, though changes over 0.2 eV within a host all had the right sign. Ten widths in GaN were within 11% on average, but their order was unreliable.", "cross_sections": "Missed badly. 30 of 44 got a value. The 16 that release under three times their relaxation energy were off by a median factor of 10, and by up to 10⁵. The other 14 were off by a median factor of about 6,000, and by up to 10¹⁰ or more, nearly all too low, as were all 7 at attractive centres.", "barriers": "Missed. The cross-sections' own had a value for only 11, which missed by 0.02 eV on average, or as much as their size. Of the 16 classical barriers on the curves, 8 were under 0.1 eV, and the rest were 0.12 to 2.3 eV. So a high barrier or a small cross-section here doesn't show that the real capture is slow."}, "known_error": "A random sample, of 69 levels of 25 defects, was repeated in HSE06 in a cell about twice as large, at one k-point. In gaps over 2 eV the levels moved by 0.3% of the gap on average, the relaxation energies by 1.5% of their mean and the barriers by 5% of theirs. In narrower gaps those were 1.3%, 7% and 27%, the last mostly in a few cases. Cross-sections typically moved under twofold, but at worst by over 10⁵ (in Ge). By the later, fuller set of those repeats, about one in nine distances between the minima, and one in seven Huang–Rhys factors, moved by 10% or more. Searching 26 crossings in all coordinates changed their barriers by about 20% of their mean, and lowered 5 by over 0.1 eV. In a small cell, VASP's HSE06 repeated 172 sums of the two relaxation energies to 0.3% of their mean in the wider gaps, and to 0.5% in the narrower. In one more it ended in another electronic state, and was 55% higher. A barrier that rests on an extended curve is rough. Searching 61 defects again, with three times the random moves, found a lower state at 7 of their 183 stable charges (4%).", "definitions": "Q is the mass-weighted distance along the straight line from the higher charge's minimum (x = 0) to the lower's (x = 1). A charge's relaxation energy is its energy at the other's structure above its own minimum. Its phonon energy is from the cell's curvature along Q about that minimum, and its Huang–Rhys factor counts the phonons in its relaxation. A barrier on the curves is the least classical energy at which the two states meet, with the carrier at its band's edge. Tunnelling or a crossing off the line can make a real activation energy far lower, and a repulsive centre's field adds to it. Marcus's is (released − λ)²/4λ, for the mean relaxation energy λ, where the two are within twofold. A capture is inverted if it releases more than the final charge's relaxation energy. Light's energies are vertical ones, between the level and that band's edge. They're given where they lie in the gap and both charges keep the carrier on the defect, and don't show that it glows. A width is at half height, for a Gaussian. It takes one vibration along the line for all those in the cell, and so is narrower than they would give wherever soft and stiff ones both take part. A cross-section is for direct capture by many phonons alone, into one final structure, and is the coefficient over √(3kT/m), with the density-of-states mass. It leaves out capture through excited or hydrogen-like states, other vibrations, Auger capture and light, so a real one can be far larger. The carrier is taken to be in its band, though many oxides trap holes by themselves. A host's atom between the sites, with an empty site beside it, has sometimes just swung aside by about 1 Å, with its bonds whole. A small v is a vacancy.", "notes_with_values_in_HSE06_unless_they_name_another_method": ["Some of these results are doubtful; see the notes after them."], "band_gap_eV": {"HSE06": 2.54, "DD-r²SCAN": 3.35, "HISS": 3.46, "r²SCAN": 1.26}, "level_above_valence_band_eV": {"HSE06": 1.12, "DD-r²SCAN": 1.49, "HISS": 1.48, "r²SCAN": 0.48}, "distance_between_the_minima_u½Å": {"HSE06": 1.91, "DD-r²SCAN": 1.9, "HISS": 1.84, "r²SCAN": 3.46}, "longest_move_of_an_atom_Å": {"HSE06": 0.17, "DD-r²SCAN": 0.17, "HISS": 0.19, "r²SCAN": 0.25}, "part_of_each_relaxation_energy_from_ions_beyond_the_cell_eV": 0.21, "states": [{"charge": 0, "net_spin_μB": 1, "structure_in_HSE06": "One Mg lies on a 4-fold site of Zn, with 4 O at 1.94 to 1.97 Å. One Ag lies on a 4-fold site of Zn, with 4 O at 2.08 to 2.22 Å. Those two atoms are 3.27 Å apart.", "relaxation_is_a_rough_one_from_an_extended_curve_in": "r²SCAN", "relaxation_energy_eV": {"HSE06": 0.7, "DD-r²SCAN": 0.75, "HISS": 0.86, "r²SCAN": 0.47}, "phonon_energy_meV": {"HSE06": 38, "DD-r²SCAN": 39, "HISS": 45, "r²SCAN": 14}, "Huang_Rhys_factor": {"HSE06": 16.0, "DD-r²SCAN": 17.0, "HISS": 17.0, "r²SCAN": 22.0}}, {"charge": -1, "net_spin_μB": 0, "structure_in_HSE06": "One Mg lies on a 4-fold site of Zn, with 4 O at 1.91 to 1.97 Å. One Ag lies on a 4-fold site of Zn, with 4 O at 2.28 to 2.30 Å. Those two atoms are 3.28 Å apart.", "relaxation_energy_eV": {"HSE06": 0.8, "DD-r²SCAN": 0.84, "HISS": 0.94, "r²SCAN": 0.58}, "phonon_energy_meV": {"HSE06": 35, "DD-r²SCAN": 36, "HISS": 40, "r²SCAN": 16}, "Huang_Rhys_factor": {"HSE06": 20.0, "DD-r²SCAN": 20.0, "HISS": 21.0, "r²SCAN": 25.0}}], "electron_capture": {"reaction": "Ag_Zn–Mg_Zn(0) + e⁻ → Ag_Zn–Mg_Zn(-1)", "centre": "neutral", "energy_released_eV": {"HSE06": 1.42, "DD-r²SCAN": 1.86, "HISS": 1.98, "r²SCAN": 0.78}, "barrier_on_the_curves_eV": {"r²SCAN": 0.02}, "Marcus's_barrier_eV": {"HSE06": 0.15, "DD-r²SCAN": 0.36, "HISS": 0.32, "r²SCAN": 0.03}, "emitted_light_eV": {"HSE06": 0.63, "DD-r²SCAN": 1.02, "HISS": 1.04, "r²SCAN": 0.2}, "its_width_at_0_K_eV": {"HSE06": 0.46, "DD-r²SCAN": 0.48, "HISS": 0.52}, "absorbed_light_that_frees_the_carrier_eV": {"HSE06": 2.13, "DD-r²SCAN": 2.61, "HISS": 2.83}, "direct_multiphonon_cross_section_at_300_K_cm²": {"HSE06": 7.8e-18, "DD-r²SCAN": 2.3e-19, "HISS": 3e-19}, "its_range_among_the_hybrids_in_decades": 1.5, "in_HSE06": {"coupling_eV_per_u½Å": 0.022, "coupling_taken_at": "Ag_Zn–Mg_Zn(0)", "Sommerfeld_factor_at_300_K": 1.0, "coefficient_at_300_K_cm³_per_s": 1.8e-10, "cross_section_cm²": {"150 K": 4.9e-18, "450 K": 1.2e-17}, "its_activation_energy_near_300_K_eV": 0.03}}, "hole_capture": {"reaction": "Ag_Zn–Mg_Zn(-1) + h⁺ → Ag_Zn–Mg_Zn(0)", "centre": "attractive", "energy_released_eV": {"HSE06": 1.12, "DD-r²SCAN": 1.49, "HISS": 1.48, "r²SCAN": 0.48}, "barrier_rests_on_an_extended_curve_in": "HSE06, DD-r²SCAN, HISS and r²SCAN", "barrier_on_the_curves_eV": {"HSE06": 0.08, "r²SCAN": 0.0}, "Marcus's_barrier_eV": {"HSE06": 0.05, "DD-r²SCAN": 0.15, "HISS": 0.1, "r²SCAN": 0.0}, "emitted_light_eV": {"HSE06": 0.42, "DD-r²SCAN": 0.74, "HISS": 0.63}, "its_width_at_0_K_eV": {"DD-r²SCAN": 0.4, "HISS": 0.44}, "absorbed_light_that_frees_the_carrier_eV": {"HSE06": 1.92, "DD-r²SCAN": 2.33, "HISS": 2.42, "r²SCAN": 1.06}, "doubts_on_the_cross_section": "A value over 2.5e-14 cm² passes what s-wave scattering allows at 300 K, so it only shows that the capture is very fast.", "direct_multiphonon_cross_section_at_300_K_cm²": {"HSE06": 5.5e-14, "DD-r²SCAN": 2.3e-15, "HISS": 1.3e-14}, "its_range_among_the_hybrids_in_decades": 1.4, "in_HSE06": {"coupling_eV_per_u½Å": 0.041, "coupling_taken_at": "Ag_Zn–Mg_Zn(0)", "Sommerfeld_factor_at_300_K": 15.0, "coefficient_at_300_K_cm³_per_s": 4.9e-07, "cross_section_cm²": {"150 K": 6.9e-14, "450 K": 5.5e-14}, "its_activation_energy_near_300_K_eV": 0.0}}, "agreement_between_methods": {"the_level_lies": {"in the gap's lower half": "HSE06, DD-r²SCAN, HISS and r²SCAN"}, "the_lower_barrier_on_the_curves_is": {"neither, within 0.05 eV or both too high": "HSE06 and r²SCAN", "the hole's": "DD-r²SCAN and HISS"}, "the_electron's_capture_is": {"inverted": "HSE06, DD-r²SCAN, HISS and r²SCAN"}, "the_hole's_capture_is": {"inverted": "HSE06, DD-r²SCAN, HISS and r²SCAN"}, "range_of_λ_among_the_hybrids_as_percent_of_its_mean": 18}, "atoms_in_HSE06": {"orbital_that_takes_the_carrier": "By Löwdin's projections at x = 0.5 and one k-point, which can make like atoms differ, it has 38% on Ag1 (mostly d), 32% on O5 (mostly p), 7% on O1 (mostly p) and 6% on O6 (mostly p), and 2% on the half of the atoms that is furthest from the defect.", "bonds_and_near_distances_that_change_most_Å_from_0_to_-1": ["O5–Ag1 2.076 → 2.294", "O6–Ag1 2.205 → 2.296", "O1–Ag1 2.186 → 2.275", "Zn1–O5 2.004 → 1.920", "Zn3–O5 1.993 → 1.911", "Zn2–O5 1.991 → 1.912"], "columns": "atom | place at x = 0, in Å from the defect's middle | move to x = 1, in Å | moments at x = 0 and 1, in μB | Bader charges likewise", "nearest_atoms": ["Mg1 | 0.01 0.94 -1.33 | 0.00 -0.01 0.03 | 0.00 0.00 | 1.73 1.73", "Ag1 | -0.01 -0.94 1.33 | 0.01 0.02 0.07 | 0.44 0.00 | 0.89 0.55", "O1 | -0.02 1.12 0.59 | 0.03 0.09 -0.01 | 0.07 0.00 | -1.34 -1.38", "O2 | 1.63 1.85 -1.92 | 0.00 -0.01 -0.01 | 0.00 0.00 | -1.40 -1.40", "O3 | -1.62 1.85 -1.93 | 0.00 -0.01 0.00 | 0.00 0.00 | -1.40 -1.40", "O4 | 0.02 -0.94 -1.90 | -0.01 0.00 -0.01 | 0.00 0.00 | -1.40 -1.40", "O5 | -1.69 -1.94 0.66 | -0.14 -0.09 -0.05 | 0.31 0.00 | -1.11 -1.28", "O6 | 1.78 -2.02 0.62 | 0.07 -0.01 -0.02 | 0.05 0.00 | -1.26 -1.28", "O7 | 0.00 -0.97 3.55 | 0.01 0.01 0.14 | 0.04 0.00 | -1.27 -1.28", "Zn1 | -1.60 -1.89 -1.35 | -0.01 -0.01 0.04 | 0.01 0.00 | 1.31 1.30", "Zn2 | -3.26 -0.93 1.35 | 0.03 -0.03 -0.02 | 0.01 0.00 | 1.31 1.30", "Zn3 | -1.60 -3.81 1.35 | -0.01 0.02 -0.01 | 0.01 0.00 | 1.31 1.30"]}, "curves_in_HSE06": {"columns": "x | Q in u½Å | the cell's energy in eV above its own minimum, of Ag_Zn–Mg_Zn(0) | of Ag_Zn–Mg_Zn(-1). Brackets mark a point that the curve leaves out, as one charge's electrons are changing their state there or before it, and a dash one that wasn't obtained.", "points": ["-1.71 | -3.26 | 2.643 | (5.175)", "-1.32 | -2.52 | 1.437 | (3.692)", "-0.92 | -1.76 | 0.635 | 2.432", "-0.50 | -0.95 | 0.168 | 1.404", "0.00 | 0.00 | 0.000 | 0.588", "0.25 | 0.48 | 0.036 | 0.321", "0.50 | 0.95 | 0.138 | 0.138", "0.75 | 1.43 | 0.294 | 0.033", "1.00 | 1.91 | 0.493 | 0.000", "1.51 | 2.87 | (0.925) | 0.127", "2.11 | 4.02 | – | 0.576", "2.77 | 5.28 | – | 1.374", "3.50 | 6.68 | – | 2.571"]}, "host_crystal": {"primitive_cell_Å": ["3.2354 0.0000 0.0000", "-1.6177 2.8020 0.0000", "0.0000 0.0000 5.2115"], "supercell_matrix": [[2, 4, -1], [1, -3, -1], [-4, -3, -1]], "nearest_image_Å": 12.4, "means_over_directions_in_r²SCAN": {"optical_permittivity": 4.36, "static_permittivity": 9.08, "mean_longitudinal_optical_phonon_meV": 70}, "masses_of_one_band_and_valley_in_HSE06": {"electron": {"density_of_states": 0.25, "harmonic_mean": 0.25}, "hole": {"density_of_states": 1.7, "harmonic_mean": 0.7}}}, "notes_on_the_results": {"notes_with_values_in_HSE06_unless_they_name_another_method": ["In r²SCAN an atom ended over 0.25 Å from its start, so the values are for another structure than HSE06's."]}, "run_times": ["HSE06 relaxation and search for lower electronic states in our DFT code, 3 runs (140 atoms): 23 to 51 s each on one H100.", "HSE06 in our DFT code: both charges' relaxations, the points of both curves, and the searches for lower electronic states (140 atoms): 229 s on one H100.", "HSE06 relaxation of the perfect supercell, and band edges in the primitive cell, in our DFT code (140 atoms): 13 s on one H200.", "HSE06 electron–phonon couplings with the band edges in our DFT code (140 atoms): 79 s on one H100.", "DD-r²SCAN in our DFT code: both charges' relaxations, the points of both curves, and the searches for lower electronic states (140 atoms): 311 s on one H100.", "DD-r²SCAN relaxation of the perfect supercell, and band edges in the primitive cell, in our DFT code (140 atoms): 17 s on one H200.", "HISS in our DFT code: both charges' relaxations, the points of both curves, and the searches for lower electronic states (140 atoms): 275 s on one H100.", "HISS relaxation of the perfect supercell, and band edges in the primitive cell, in our DFT code (140 atoms): 26 s on one H200.", "r²SCAN in our DFT code: both charges' relaxations, the points of both curves, and the searches for lower electronic states (140 atoms): 860 s on 32 vCPUs (AMD EPYC 9755).", "r²SCAN relaxation of the perfect supercell, and band edges in the primitive cell, in our DFT code (140 atoms): 12 s on 32 vCPUs (AMD EPYC)."]}